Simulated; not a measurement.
{"material": "amorphous SiO₂/largely crystalline HfO₂ with an oxide layer of 75% Dy and 25% Ta", "family": "dipole layers between amorphous silica and largely crystalline hafnia", "design": {"dopant": "Dy", "codopant": "Ta", "share": 25}, "added_cations_1e14_per_cm2": {"Dy": 5.44, "Ta": 1.81}, "method": "Learned potentials made this structure. NEP89 quenched the two films, and PET-MAD relaxed them, and then, with every mass set to 25 u, melted the middle of the stack at 5000 K, held it at 3200 K for 4.5 ps, cooled it to 1400 K in 9 ps and then to 100 K, and relaxed it. r²SCAN in our DFT code at 500 eV (PAW, Γ point, dipole correction) then relaxed it for up to 12 steps, towards 0.12 eV/Å. Atoms tagged 0 stayed where the potentials put them, and those tagged 2 moved as one body. The undoped stacks' and crystalline oxides' values were calculated beforehand in our DFT code, with the same PAW files. A threshold shift is the vacuum step of a blank, which is the same stack with a layer of HfO₂, less this stack's. The learned potential is poor for open 4f shells, so it melted Y in place of Dy, and only the DFT relaxation tells the two apart. There Dy is trivalent, with its 4f electrons held in the core, so their levels are left out of the gap.", "check_against_measurements": "This method missed its check: for six elements, differences between mean shifts were 0.32 V off, where 0.25 was allowed and predicting no change gives 0.44. That supports a large change's direction, and not its size. The other quantities are unchecked. Measured with Dy alone, in other stacks: about −0.25 V from a 1 nm cap, of which an unknown share reached the interface (Van Elshocht et al., Journal of Vacuum Science and Technology B 27, 209, 2009).", "limits": "There is no silicon channel, gate metal or fixed charge, and the layer was put at the interface by hand. The potentials have no explicit long-range electrostatics. PET-MAD's energies favour large dipoles more than r²SCAN's do, so it probably exaggerates differences between layers. The slab's free faces can set its gap. The melt's height is fixed by an assumed volume for each oxide, which the added thickness mostly repeats.", "note": "This is one small glass. Its step scatters from glass to glass by 0.6 to 1.2 V, depending on the layer, so only the mean of many is a prediction. A state's shares are as our DFT code divides it among the atoms, and another division would give other shares.", "caution": "Some of these results are doubtful; see the notes after them.", "zero_of_the_shifts": "The blank only adds HfO₂ to HfO₂, which should shift nothing, yet its vacuum step lies 0.26 ± 0.05 V from that of the stack with no layer, for an unknown cause. So the zero of these shifts is unsure by about that much, and those from the blank were mostly more negative than the measured ones.", "threshold_shift_of_all_cells_V": {"mean": -0.302, "standard_error": 0.072, "cells": 127, "mean_from_the_stack_with_no_layer": -0.039}, "r2SCAN": {"vacuum_step_hafnia_less_silica_eV": -2.474, "slab_gap_eV": 3.348, "highest_filled_state_shares": {"O": 0.94, "Si": 0.02, "Hf": 0.0, "Ta": 0.0, "Dy": 0.03}, "lowest_empty_state_shares": {"O": 0.41, "Si": 0.0, "Hf": 0.58, "Ta": 0.0, "Dy": 0.0}, "threshold_shift_V": 0.848, "largest_force_left_eV_per_angstrom": 0.249, "dopants": {"Dy": {"effective_coordination_number": 4.66, "oxygen_bond_angstrom": 2.211, "share_of_its_oxygens_on_Si": 0.24, "share_of_its_oxygens_on_Hf": 0.62}, "Ta": {"effective_coordination_number": 4.86, "oxygen_bond_angstrom": 1.952, "share_of_its_oxygens_on_Si": 0.3, "share_of_its_oxygens_on_Hf": 0.4}}, "Si_O_Si_bridges": 43, "oxygens_on_one_Si": 10, "O_O_bonds": 0}, "structure_from_the_learned_potentials": {"cell_angstrom": [10.5, 10.5, 30.0], "elements": "O O O Si O Si Si Si O O O O O O Si O Si Si O O O O O O Si O Si O O Si Si Si O Si O O O Si Si O O O O O O O O Si O O O Si O Si O O O O O O Si O Si O Si O Si O Si O Si O O O O O O O Hf O O O O O O Hf Hf Hf O Hf O Hf O O Hf O O O O O O O O O O Hf O O Hf O O O O Hf O Hf Hf O O O O Hf O Hf O O Hf O O O Hf Hf O O Hf Hf Hf Hf O Hf Hf O O Hf Ta O O O O O Dy Ta O O O O O Dy Dy Dy O Dy O Dy O O", "tags": "1010001111111110011110001100010101011111001110111010111000000010011100001121121121221222111112221212112112221122111122222121122111112122222122211111111111111111111111", "positions_angstrom": [[5.894, 7.583, 11.871], [4.009, 0.845, 6.04], [2.428, 10.314, 12.581], [4.506, 9.771, 6.155], [3.148, 3.468, 6.507], [2.521, 4.906, 7.104], [3.11, 5.125, 10.062], [9.057, 2.946, 9.553], [5.557, 10.327, 12.592], [9.317, 5.687, 10.845], [10.022, 0.283, 12.177], [6.667, 9.669, 15.247], [1.527, 5.218, 10.45], [8.179, 9.09, 13.007], [4.8, 2.869, 14.172], [4.399, 2.02, 8.4], [7.486, 9.611, 6.346], [4.15, 2.254, 10.013], [1.231, 2.164, 12.699], [2.921, 1.422, 10.663], [7.687, 0.546, 11.246], [7.993, 0.663, 6.205], [10.472, 0.589, 6.59], [8.596, 8.468, 5.932], [6.075, 0.411, 11.195], [6.602, 5.563, 10.446], [9.773, 7.464, 6.488], [3.448, 8.718, 5.444], [9.188, 4.302, 8.617], [2.628, 1.358, 12.28], [3.411, 1.947, 7.103], [7.886, 4.904, 11.114], [0.634, 7.739, 5.598], [10.22, 1.914, 12.172], [2.069, 1.305, 7.761], [0.564, 6.187, 12.665], [2.147, 6.466, 14.787], [8.732, 9.903, 11.711], [0.356, 6.18, 11.061], [7.846, 3.401, 10.496], [2.666, 6.396, 6.396], [0.243, 10.16, 8.985], [8.99, 8.947, 10.414], [3.818, 3.757, 10.484], [9.085, 2.536, 13.189], [9.349, 5.873, 6.415], [5.713, 9.857, 10.03], [0.558, 6.654, 14.194], [0.641, 7.652, 10.405], [8.902, 1.745, 8.483], [5.517, 1.843, 10.749], [9.834, 4.478, 7.129], [3.963, 6.302, 10.748], [7.812, 3.458, 13.689], [10.183, 2.517, 10.648], [1.863, 9.152, 7.284], [10.144, 7.732, 8.065], [6.03, 9.548, 5.574], [9.42, 3.087, 6.324], [0.948, 4.583, 7.278], [9.185, 1.55, 6.883], [3.348, 5.159, 8.461], [5.521, 6.748, 10.573], [7.209, 9.273, 7.909], [2.166, 7.961, 6.17], [6.416, 2.634, 13.796], [10.261, 8.642, 9.441], [7.709, 4.742, 12.705], [1.078, 0.036, 7.645], [4.611, 9.432, 7.753], [5.838, 8.989, 8.707], [5.655, 7.423, 9.096], [0.532, 9.6, 18.969], [0.157, 8.219, 14.283], [1.811, 4.345, 24.504], [8.397, 0.532, 20.152], [8.287, 7.891, 19.921], [4.25, 0.836, 24.554], [9.852, 0.756, 18.773], [8.626, 4.501, 20.43], [1.846, 2.598, 22.547], [2.526, 0.037, 15.621], [1.81, 0.844, 24.5], [7.063, 7.839, 24.505], [3.14, 0.704, 20.52], [5.688, 4.339, 23.031], [0.439, 4.341, 23.028], [8.356, 6.088, 24.128], [0.993, 4.266, 20.673], [7.412, 2.726, 20.343], [8.146, 4.161, 15.134], [1.923, 6.247, 20.394], [5.689, 9.656, 19.033], [4.253, 4.338, 24.555], [5.687, 0.837, 23.032], [9.5, 0.84, 24.556], [9.266, 10.237, 17.207], [1.848, 9.589, 22.546], [0.758, 6.001, 18.788], [9.503, 4.34, 24.554], [0.727, 4.05, 17.086], [0.698, 7.813, 20.958], [9.819, 2.592, 22.738], [3.806, 0.599, 17.772], [3.7, 5.785, 19.591], [8.354, 9.587, 24.13], [9.824, 9.593, 22.741], [4.571, 2.587, 22.741], [7.132, 9.522, 20.454], [3.035, 8.15, 20.012], [7.098, 6.09, 22.545], [9.822, 6.09, 22.735], [4.494, 7.858, 17.174], [4.854, 4.526, 18.442], [5.908, 7.8, 20.951], [6.132, 8.668, 13.49], [8.353, 2.589, 24.131], [4.572, 9.586, 22.738], [7.099, 9.584, 22.547], [7.062, 4.342, 24.501], [1.812, 7.838, 24.498], [4.719, 1.204, 19.35], [1.849, 6.086, 22.542], [10.035, 4.216, 18.735], [10.37, 5.733, 15.319], [4.573, 6.087, 22.738], [0.437, 0.843, 23.031], [6.027, 0.946, 20.934], [0.583, 0.892, 20.921], [4.502, 4.44, 14.173], [1.753, 9.607, 20.48], [1.923, 2.411, 20.373], [9.504, 7.838, 24.551], [8.534, 7.536, 16.46], [0.44, 7.839, 23.026], [5.691, 7.837, 23.031], [3.104, 6.087, 24.127], [3.102, 2.589, 24.129], [4.252, 7.837, 24.555], [7.341, 6.066, 20.47], [3.104, 9.586, 24.129], [7.096, 2.588, 22.548], [7.06, 0.838, 24.501], [4.755, 7.716, 19.09], [1.472, 5.782, 16.634], [4.337, 8.379, 14.448], [6.076, 4.33, 20.874], [3.534, 2.992, 19.212], [6.04, 5.073, 16.755], [3.812, 2.101, 13.111], [4.724, 9.842, 16.218], [7.71, 5.741, 16.093], [8.838, 2.592, 18.786], [3.3, 5.111, 17.012], [6.091, 6.15, 18.94], [4.449, 2.207, 15.637], [8.738, 5.437, 17.853], [2.553, 1.907, 16.602], [8.791, 9.301, 15.268], [9.838, 7.839, 18.198], [6.711, 6.742, 14.804], [2.237, 9.072, 14.173], [0.972, 2.051, 18.628], [4.535, 6.203, 15.302], [6.046, 2.728, 18.829], [1.14, 7.564, 16.966]]}, "structure_after_r2SCAN": {"cell_angstrom": [10.5, 10.5, 30.0], "elements": "O O O Si O Si Si Si O O O O O O Si O Si Si O O O O O O Si O Si O O Si Si Si O Si O O O Si Si O O O O O O O O Si O O O Si O Si O O O O O O Si O Si O Si O Si O Si O Si O O O O O O O Hf O O O O O O Hf Hf Hf O Hf O Hf O O Hf O O O O O O O O O O Hf O O Hf O O O O Hf O Hf Hf O O O O Hf O Hf O O Hf O O O Hf Hf O O Hf Hf Hf Hf O Hf Hf O O Hf Ta O O O O O Dy Ta O O O O O Dy Dy Dy O Dy O Dy O O", "tags": "1010001111111110011110001100010101011111001110111010111000000010011100001121121121221222111112221212112112221122111122222121122111112122222122211111111111111111111111", "positions_angstrom": [[5.979, 7.641, 11.866], [4.009, 0.845, 6.04], [2.67, 10.428, 13.014], [4.506, 9.771, 6.155], [3.148, 3.468, 6.507], [2.521, 4.906, 7.104], [3.173, 5.094, 10.063], [9.115, 2.948, 9.54], [5.782, 10.434, 12.565], [9.427, 5.735, 10.77], [10.239, 0.311, 11.996], [7.047, 9.69, 15.196], [1.604, 5.231, 10.46], [8.428, 9.17, 12.956], [5.067, 3.159, 14.009], [4.399, 2.02, 8.4], [7.486, 9.611, 6.346], [4.226, 2.201, 10.016], [1.434, 2.207, 12.597], [3.17, 1.226, 10.786], [7.849, 0.575, 11.132], [7.993, 0.663, 6.205], [10.472, 0.589, 6.59], [8.596, 8.468, 5.932], [6.234, 0.475, 11.111], [6.738, 5.607, 10.478], [9.773, 7.464, 6.488], [3.448, 8.718, 5.444], [9.188, 4.302, 8.617], [2.855, 1.382, 12.395], [3.411, 1.947, 7.103], [8.033, 4.935, 11.109], [0.634, 7.739, 5.598], [10.437, 1.94, 12.05], [2.069, 1.305, 7.761], [0.608, 6.231, 12.634], [2.337, 6.342, 14.638], [8.912, 9.957, 11.614], [0.452, 6.22, 11.022], [7.963, 3.407, 10.552], [2.666, 6.396, 6.396], [0.243, 10.16, 8.985], [9.045, 8.896, 10.392], [3.758, 3.666, 10.476], [9.308, 2.52, 13.093], [9.349, 5.873, 6.415], [5.762, 9.88, 10.027], [0.741, 6.689, 14.142], [0.755, 7.683, 10.362], [8.902, 1.745, 8.483], [5.672, 1.907, 10.669], [9.834, 4.478, 7.129], [4.084, 6.215, 10.776], [8.094, 3.48, 13.649], [10.341, 2.563, 10.543], [1.863, 9.152, 7.284], [10.144, 7.732, 8.065], [6.03, 9.548, 5.574], [9.42, 3.087, 6.324], [0.948, 4.583, 7.278], [9.185, 1.55, 6.883], [3.348, 5.159, 8.461], [5.61, 6.747, 10.586], [7.209, 9.273, 7.909], [2.166, 7.961, 6.17], [6.66, 2.71, 13.776], [10.314, 8.629, 9.416], [7.974, 4.796, 12.71], [1.078, 0.036, 7.645], [4.611, 9.432, 7.753], [5.838, 8.989, 8.707], [5.655, 7.423, 9.096], [1.178, 9.64, 18.941], [0.508, 8.285, 14.299], [2.622, 4.375, 24.527], [9.166, 0.402, 20.044], [8.975, 7.905, 19.882], [5.061, 0.866, 24.577], [10.508, 0.785, 18.639], [9.378, 4.563, 20.427], [2.657, 2.628, 22.571], [3.169, -0.059, 15.983], [2.621, 0.875, 24.524], [7.874, 7.87, 24.528], [3.823, 0.677, 20.307], [6.499, 4.369, 23.054], [1.251, 4.372, 23.052], [9.167, 6.118, 24.152], [1.754, 4.296, 20.715], [8.111, 2.82, 20.383], [8.535, 4.117, 15.087], [2.573, 6.258, 20.365], [6.314, 9.644, 19.083], [5.064, 4.368, 24.578], [6.498, 0.867, 23.055], [10.312, 0.871, 24.58], [9.918, 10.321, 17.062], [2.659, 9.62, 22.57], [1.347, 6.061, 18.793], [10.315, 4.37, 24.578], [1.262, 4.136, 16.971], [1.398, 7.844, 20.988], [10.63, 2.623, 22.762], [5.003, 0.954, 17.503], [4.337, 5.763, 19.537], [9.165, 9.618, 24.153], [10.635, 9.623, 22.764], [5.382, 2.618, 22.764], [7.83, 9.535, 20.448], [3.686, 8.152, 19.998], [7.909, 6.12, 22.569], [10.633, 6.12, 22.758], [5.202, 7.703, 17.292], [5.506, 4.555, 18.295], [6.654, 7.791, 20.979], [6.409, 8.801, 13.397], [9.164, 2.62, 24.155], [5.384, 9.617, 22.762], [7.91, 9.614, 22.571], [7.874, 4.372, 24.525], [2.623, 7.869, 24.521], [5.482, 1.249, 19.31], [2.66, 6.117, 22.566], [10.642, 4.294, 18.667], [10.47, 5.876, 15.304], [5.384, 6.118, 22.762], [1.248, 0.874, 23.054], [6.814, 1.007, 20.917], [1.345, 0.926, 20.955], [4.958, 4.731, 13.706], [2.398, 9.618, 20.471], [2.618, 2.439, 20.334], [10.315, 7.868, 24.574], [8.981, 7.683, 16.552], [1.251, 7.869, 23.05], [6.502, 7.867, 23.055], [3.915, 6.117, 24.15], [3.914, 2.619, 24.153], [5.064, 7.867, 24.578], [8.074, 6.104, 20.473], [3.915, 9.616, 24.152], [7.907, 2.618, 22.572], [7.871, 0.869, 24.525], [5.437, 7.645, 19.193], [2.067, 5.806, 16.509], [4.747, 8.307, 14.558], [6.872, 4.363, 20.996], [4.179, 2.99, 19.094], [6.645, 5.132, 16.695], [4.03, 2.248, 13.126], [5.3, 9.648, 16.385], [8.391, 5.811, 15.993], [9.505, 2.619, 18.826], [3.836, 5.294, 16.917], [6.756, 6.05, 19.006], [4.625, 2.922, 15.565], [9.331, 5.477, 17.822], [3.216, 1.925, 16.743], [9.156, 9.348, 15.209], [10.464, 7.906, 18.117], [7.344, 6.792, 14.756], [2.63, 9.036, 14.505], [1.623, 2.124, 18.607], [5.218, 6.167, 15.215], [6.733, 2.887, 18.897], [1.763, 7.605, 16.848]]}, "notes_on_the_results": {"known_limit": "Where our DFT code holds a lanthanide's 4f shell in the core, it uses pslibrary's PAW files with an added f projector. That projector was set by agreement with VASP, so a repeat in VASP isn't wholly independent. "}, "run_times": ["melt and quench of 2 cells with the learned potential PET-MAD, 64 runs (166 atoms): 2,088 to 6,981 s each on 4 vCPUs (AMD EPYC, Intel Xeon).", "r²SCAN relaxation in our DFT code, 127 runs (166 atoms): 126 to 1,321 s each on 16 vCPUs (AMD EPYC, Intel Xeon).", "HSE06 single point in our DFT code, 4 runs (166 atoms): 553 to 970 s each on 16 vCPUs (AMD EPYC, Intel Xeon)."]}